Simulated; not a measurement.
{"formula": "Ba5Si2Te", "space_group": "I4/mcm", "property": "magnetic moments under pressure", "method": {"name": "r²SCAN, from cells of slightly less and more volume with the shape and atoms relaxed, at 0 K", "program": "dft", "known_error": "In our tests of r²SCAN on three strongly magnetic metals, the net moment's fall with pressure was within 12% of the measured one in two of them, but three times too small in YFe₂, and in 29 crystals whose d ln m/d ln V was 1 or more, another meta-GGA found no magnetic order in half, and typically differed by a factor of two in the rest."}, "notes": ["The values leave out spin–orbit coupling."], "caution": "Some of these results are doubtful; see the notes after them.", "structure": {"cell": {"a": 8.776, "c": 16.099}, "sites": [["Ba", "4c", 0, 0, 0], ["Ba", "16l", 0.1707, 0.6707, 0.1399], ["Si", "8h", 0.3956, 0.8956, 0], ["Te", "4a", 0, 0, 0.25]], "relaxed_in": "r²SCAN", "starting_structure": "a calculated one from the Alexandria database"}, "values": {"log_moment_slope_with_log_volume": -7.13, "hydrostatic_bulk_modulus_GPa": 22.5}, "ground_state": {"method": "r²SCAN", "program": "dft", "energy_above_hull_meV_per_atom": 78, "magnetic_order": "ferromagnetic"}, "notes_on_the_results": {"notes": ["With 2% less and more volume (steps of 0.02 in ln V), and the shape and atoms relaxed, in the same magnetic order, the pressure changes by +0.49 and −0.42 GPa, which is a bulk modulus of 22.5 GPa. Each 1% of volume changes a by 0.20% and c by 0.61%.", "The integral of the spin density's size, which is 0.17 μB per atom, changes by +11.65% when squeezed and by −16.89% when stretched, so d ln m/d ln V is −7.13. The net moment changes by +0.182 and −0.285 μB per formula unit.", "Its elastic constants give a hydrostatic bulk modulus of 24.0 GPa instead, so the modulus and any slopes are rough.", "The remaining notes are on the crystal's structure and ground state.", "DFT often gives a metal weak moments that the real one lacks, so this one's may not be real."]}, "run_times": {"this_property": ["r²SCAN relaxation in a fixed cell, 5 runs (16 atoms, 147 k-points, spin-polarised): from 37 s (2 steps) to 87 s (4 steps) on 16 vCPUs (Intel Xeon), summing to 5.4 min."]}}